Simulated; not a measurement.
{"fragment": "H", "formula": "H", "covered_by": "I*, 5 in the cell, or 4.9 a nm²", "face": "IrAl(110)", "about": "Part of a network of reactions for the thermal atomic layer deposition of IrAl on itself. The slab was cut from the crystal at rev-vdW-DF2's lattice (a = 3.006 Å), and is 6.5 Å thick, with its lowest 50% of atoms held and Al and Ir outermost. In rev-vdW-DF2 it had the lowest surface energy, by only 1 to 3%, of 8 endings of 5 low-index faces that aren't polar, each in its smallest cell, at chemical potentials midway between those of the film's equilibria with its two neighbouring solids. In rev-vdW-DF2's tests of this slab with Cl, CO and an adatom, a finer k-mesh than the energies' moved an energy of adsorption by up to 0.04 eV (2.2%), a wider cell (where the site was the same) by 0.02 eV (1.0%), and more held layers by 0.08 eV (4.1%), where the percentages are of those energies' mean size.", "method": "Plane-wave PAW DFT in our DFT code. rev-vdW-DF2 made the structures and vibrations, from starts that learned potentials proposed, and r²SCAN+rVV10, optB88-vdW and RPBE are single points on those structures. optB88-vdW is close kin to rev-vdW-DF2, so their agreement shows little. RPBE has no dispersion, so it binds large fragments too weakly, to the slab and to each other. A star marks what is adsorbed. Energies are electronic, with no zero-point energy unless they say so. PET-MAD ran with D3 dispersion. The slab is Al32Ir32, with its lowest 32 atoms held, in a cell of 1.02 nm² by 22.5 Å, with a dipole correction. Its k-mesh is 2×2 shifted for structures and 3×3 for energies, which are extrapolated from a Gaussian smearing of 0.2 eV. Each energy had a search for lower electronic states. rev-vdW-DF2's also tested for a magnet, and the other methods have spin only where it found one. In a bond or a structure the slab's atoms are marked (s) and the layer's (l), and z is from the slab's highest atom under the layer alone. Atoms count as bonded within 1.22 times the sum of their covalent radii plus 0.1 Å, and hollows of different stacking aren't told apart. Wavenumbers are with the slab held still, so by the reduced mass the stretch of a bond to one of its atoms is too low, by up to about half where that atom is much the lighter. The layer is held still too, so the stretch of a heavy atom's bond to one of its light atoms can be several times too low. The layer's copies are spectators, and whatever the equation names is added to them. Every structure has that same count, which stay whole on the slab but are arranged anew, and its energy is taken against the layer alone, as its own search arranged it, which needn't be the lowest way. What is added can squeeze the spectators into the rest of a small cell, which can cost more than on a wide face at this coverage. Only a metal atom that is added, bare or in a complex, may bond to spectators, and not if one of its ligands is their like. Any other bond to one counts as another species, and so as another step. Whether such a layer would form, or last at a process's temperature, isn't tested here.", "the_layer_alone_in_rev-vdW-DF2": {"copies_by_their_bonds": {"I to 1 Al and 2 Ir": 3, "I to 1 Al and 1 Ir": 2}}, "known_errors": ["Against 9 binding energies of H, O and small molecules on Ru, Rh and Ir, derived from measurements, the mean absolute error was 0.33 eV (29% of the mean size) in rev-vdW-DF2, 0.49 (43%) in r²SCAN+rVV10, 0.33 (29%) in optB88-vdW and 0.29 (25%) in RPBE. In rev-vdW-DF2, all of them were too strong. RPBE's error is mostly that of NH₃ and two alkanes, which it binds too weakly or not at all. In rev-vdW-DF2, 7 differences between them of over 0.2 eV (0.61 on average) were 25% off, and 100% had the right sign. So rev-vdW-DF2 missed our pass mark (0.2 eV and 25%, with differences under 50% off and 85% right in sign). Trends between faces are barely tested. No measured case had a halogen, a precursor or a large ligand, or was on Mo or a compound.", "That check is of clean faces. Among spectators only two values were checked, water's binding among O on Ru and CO's barrier to burning among O on Rh (with 0.44 of a layer, against the measured 0.5), and the mean absolute error was 0.18 eV (20% of the mean size) in rev-vdW-DF2, 0.33 (37%) in r²SCAN+rVV10, 0.18 (21%) in optB88-vdW and 0.27 (30%) in RPBE. These are too few for a pass.", "A lower arrangement may exist. A fragment that is no step's reactant has seldom had such a start.", "Of 161 random states and tops on covered faces, a search twice as long from another seed found one lower by over 0.1 eV for 29 (18%), by 1.12 eV at most, and only a higher one for 25. It found one for 1 of the 2 that had none.", "In 14 random cases with no spin in the narrower cells, VASP's r²SCAN+rVV10 gave the saddles' heights over their two ends within 0.008 eV of this program's on average (1.0% of their mean size), and 0.04 eV at worst."], "search": "The learned potential PET-MAD relaxed 72 starts, and then 32 changes to the lowest. Some were set aside, as it bonded to a spectator (16 starts). Another learned potential relaxed the lowest again. DFT relaxed 5 of the proposed structures.", "reaction": "0.5 H2(g) → H*", "its_energy_eV": {"covered": {"rev-vdW-DF2": -0.32, "r²SCAN+rVV10": -0.35, "optB88-vdW": -0.32, "RPBE": -0.17, "range": "0.18 eV, 62% of their mean size (0.03 eV without RPBE)", "signs": "agree"}, "clean": {"rev-vdW-DF2": -0.62, "r²SCAN+rVV10": -0.73, "optB88-vdW": -0.57, "RPBE": -0.52}}, "rise_from_the_clean_face_eV": {"rev-vdW-DF2": 0.3, "r²SCAN+rVV10": 0.39, "optB88-vdW": 0.25, "RPBE": 0.34, "range": "0.14 eV, 44% of their mean size (0.14 eV without RPBE)", "signs": "agree"}, "in_rev-vdW-DF2": {"bonded": "H to 1 Ir", "bonded_on_the_clean_face": "H to 1 Ir", "bonds_to_the_slab_Å": {"H1–Ir(s)": [1.63]}, "bader_charge_e": -0.13, "work_function_eV": {"the_layer_alone": 4.8, "with_it": 4.96}, "wavenumbers_cm-1": "293 568 2014", "to_the_nearest_spectators_Å": ["H1–I(l) 3.47", "H1–I(l) 4.52", "H1–I(l) 4.53"], "structure_Å": "H1 0.00 0.00 1.35; Ir(s) -0.36 0.21 -0.22; I(l) -1.49 -2.96 2.35; I(l) 2.61 3.62 2.10; I(l) -4.32 1.15 2.10"}, "run_times": ["a search for a fragment's layers with the learned potential PET-MAD (74 atoms): 1,020 s on 16 vCPUs (AMD EPYC).", "anneals by molecular dynamics, and relaxations with a learned potential, and not DFT (69 atoms): 111 s on one shared H100.", "relaxations with a learned potential, and not DFT, 2 runs (69 to 70 atoms): 1 s each on one shared H100.", "rev-vdW-DF2 relaxation of a slab in our DFT code, 10 runs (69 to 70 atoms): 45 to 170 s each on 16 vCPUs (AMD EPYC, Intel Xeon).", "rev-vdW-DF2 single point on a slab in our DFT code, with a search for lower electronic states, 3 runs (69 to 70 atoms): 21 to 219 s each on 16 vCPUs (AMD EPYC).", "a search for a fragment's poses with the learned potential PET-MAD (65 atoms): 64 s on 16 vCPUs (Intel Xeon).", "a search for a fragment's poses among spectators with the learned potential PET-MAD (70 atoms): 143 s on 16 vCPUs (AMD EPYC).", "r²SCAN+rVV10 single point on a slab in our DFT code, with a search for lower electronic states, 2 runs (69 to 70 atoms): 74 to 111 s each on 16 vCPUs (AMD EPYC).", "optB88-vdW single point on a slab in our DFT code, with a search for lower electronic states, 2 runs (69 to 70 atoms): 23 to 47 s each on 16 vCPUs (AMD EPYC).", "RPBE single point on a slab in our DFT code, with a search for lower electronic states, 2 runs (69 to 70 atoms): 27 to 38 s each on 16 vCPUs (AMD EPYC).", "rev-vdW-DF2 force constants of an adsorbate by finite differences in our DFT code (70 atoms): 44 s on 16 vCPUs (AMD EPYC)."]}